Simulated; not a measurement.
{"series": "Capture at the levels of V_Sn in rutile SnO₂", "what_changes": "the charge", "about": "These values are gathered from the members' own records, and the series may have further members that aren't given here. A pair of members is compared in the methods that have both. The methods disagree on it if two put it in opposite orders, each by more than any stated margin, and it's otherwise too close to tell if one is within that margin. Signs are counted likewise. A percentage is null where the mean size is within the margin. Agreement between methods doesn't show that they're right.", "quantities": [{"quantity": "the level above the valence band, in eV", "methods_and_checks": ["DFT, in supercells of 120 to 224 sites, with the screened hybrid HSE06, r²SCAN with 1/ε∞ of exact exchange (DD-r²SCAN), the middle-range hybrid HISS and plain r²SCAN. Each has its own band edges and its own curves, along the line between the two charges' minima. A small v is a vacancy. HSE06's levels passed their lab check, missing 55 measured ones, mostly in Si, Ge and GaN, by 0.13 eV on average (10% of the gap), while HISS's and r²SCAN's failed it. HSE06's differences within a host missed by 0.14 eV, nearly their own mean size, its only three in oxides were about 0.4 eV too shallow, and no gate oxide or silicon nitride was checked."], "members": [{"member": "(+2/+1)", "note": "Its own record has further notes."}, {"member": "(+1/0)", "HSE06": 1.11, "DD-r²SCAN": 1.39, "HISS": 1.18, "r²SCAN": 0.79}, {"member": "(0/-1)", "note": "It's outside the gap in r²SCAN.", "HSE06": 2.75, "DD-r²SCAN": 3.0, "HISS": 2.89, "r²SCAN": 2.31}]}, {"quantity": "the mean of the two charges' relaxation energies, in eV", "methods_and_checks": ["DFT, in supercells of 120 to 224 sites, with the screened hybrid HSE06, r²SCAN with 1/ε∞ of exact exchange (DD-r²SCAN), the middle-range hybrid HISS and plain r²SCAN. Each has its own band edges and its own curves, along the line between the two charges' minima. A small v is a vacancy. These missed their lab check: 20 in HSE06, mostly in GaN, were too large by 0.17 eV on average (53% of their mean), as an offset and not a factor, though changes within a host were good to 28%."], "members": [{"member": "(+2/+1)", "note": "Its own record has further notes. HSE06's and DD-r²SCAN's rest on an extended curve.", "HSE06": 1.26, "DD-r²SCAN": 1.39, "HISS": 1.48}, {"member": "(+1/0)", "DD-r²SCAN": 1.08, "HISS": 1.21, "r²SCAN": 0.73}, {"member": "(0/-1)", "note": "r²SCAN's rests on an extended curve.", "HSE06": 0.87, "DD-r²SCAN": 0.93, "HISS": 0.99, "r²SCAN": 0.68}]}, {"quantity": "the classical barrier to capturing an electron, in eV, where the level is in the gap and the curves give one under 2.5", "methods_and_checks": ["DFT, in supercells of 120 to 224 sites, with the screened hybrid HSE06, r²SCAN with 1/ε∞ of exact exchange (DD-r²SCAN), the middle-range hybrid HISS and plain r²SCAN. Each has its own band edges and its own curves, along the line between the two charges' minima. A small v is a vacancy. These missed their lab check: half of 16 in HSE06 were 0.12 to 2.3 eV where the measured activation energy is under 0.09, so a high one doesn't show that the real capture is slow."], "members": [{"member": "(+2/+1)", "note": "Its own record has further notes."}, {"member": "(+1/0)", "HSE06": 0.07, "r²SCAN": 0.02}, {"member": "(0/-1)", "DD-r²SCAN": 0.0, "HISS": 0.01}]}, {"quantity": "the classical barrier to capturing a hole, in eV, where the level is in the gap and the curves give one under 2.5", "methods_and_checks": ["DFT, in supercells of 120 to 224 sites, with the screened hybrid HSE06, r²SCAN with 1/ε∞ of exact exchange (DD-r²SCAN), the middle-range hybrid HISS and plain r²SCAN. Each has its own band edges and its own curves, along the line between the two charges' minima. A small v is a vacancy. These missed their lab check: half of 16 in HSE06 were 0.12 to 2.3 eV where the measured activation energy is under 0.09, so a high one doesn't show that the real capture is slow."], "members": [{"member": "(+2/+1)", "note": "Its own record has further notes. HSE06's and DD-r²SCAN's rest on an extended curve.", "DD-r²SCAN": 0.06, "HISS": 0.09}, {"member": "(+1/0)", "HSE06": 0.03, "HISS": 0.01, "r²SCAN": 0.0}, {"member": "(0/-1)"}]}]}